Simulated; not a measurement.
{"material": "KTa₀.₂₅Nb₀.₇₅O₃/KNbO₃ on NaTa₀.₂₅Nb₀.₇₅O₃(001)", "family": "junctions of perovskite oxides", "design": {"substrate": "NaTa0.25Nb0.75O3", "face": "001", "first": "KTa0.25Nb0.75O3", "second": "KNbO3"}, "junction": "KTa₀.₂₅Nb₀.₇₅O₃/KNbO₃ on NaTa₀.₂₅Nb₀.₇₅O₃(001)", "structure": "perovskite", "substrate": "NaTa₀.₂₅Nb₀.₇₅O₃", "face": "(001)", "method": {"program": "dft", "version": "0.2.0 for most permittivities and relaxations of superlattices", "settings": "PAW at 520 eV. Each layer is relaxed in r²SCAN as a strained bulk crystal. Its band edges are those of a dielectric-dependent hybrid, which is PBE0 with its share of exact exchange set once to the inverse of the layer's electronic permittivity in r²SCAN. r²SCAN adds the shifts from a finer k-mesh and from spin–orbit coupling. The potentials at the atoms of an r²SCAN superlattice line up the two layers, whose middles are held while the interfaces relax, and the barriers are the mean of its two interfaces'."}, "check_against_measurements": {"summary": "The barrier for holes was compared with five measured junctions (Schafranek et al., 2011; Treske et al., 2015; Baniecki et al., 2017; Kim et al., 2019; Hoffmann et al., 2026), which are too few for a verdict. Two of the five are photoemission values that their authors think 0.3 and 0.4 eV too small, and two more junctions were left out since laboratories disagree. Its mean error was 0.58 eV in a value, more than the measured values' mean size of 0.34 eV, and 0.43 eV in a change between two junctions, which beats predicting no change (0.73 eV) only through one of the five. Two barriers calculated as 1.1 eV were measured as 0.16 and 0.30 eV, and one calculated as −0.54 eV as 0.15 eV. HSE06, which hadn't been chosen beforehand, did better on the same five, with 0.37 eV in a value and 0.16 eV in a change. The barrier for electrons did worse than predicting no change, with a mean error of 1.2 eV on six junctions, whose values were derived from valence offsets and gaps, or from tunnelling fits that their authors call underestimates (Kim et al., 2017 and 2019; Cho et al., 2021). Alloys and the gaps are unchecked.", "properties": {"barrier for holes": {"bar": "missed, with too few cases, an error in a change of 0.43 eV, against a bar of 0.35 and 0.73 for predicting no change, and an error in a value of 0.58 eV, against a bar of 0.17", "least_change_taken_as_resolved": "0.75 eV"}}, "failed": {"barrier for electrons": "an error in a change of 0.83 eV, against a bar of 0.13 and 0.27 for predicting no change"}}, "warnings": "An alloy is one small ordered cell, the interfaces are undoped, and the atoms don't vibrate. Whether a layer could be grown, or would relax its strain, separate or take another structure, is untested. Each bulk layer keeps a centre of inversion, so a ferroelectric is calculated unpolarised. The superlattice's free planes can polarise. In five junctions with a titanate, barring their moves in the plane changed the r²SCAN line-up by up to 0.05 eV. Relaxed in the DFT code's r²SCAN, eleven alloys' lattice constants lay from 0.1% below to 0.8% above the interpolated ones, so an alloy's strains can be out by that much. Two B cations in equal amounts are in rock-salt order, whose gap may be far from a random alloy's. The layers share an AO plane at one interface and a BO₂ plane at the other, and the barriers are the mean of the two. Those planes leave no charge even where the cations' valences differ, so any electron gas is left out.", "definitions": "The barrier for electrons is the second layer's conduction edge less the first's, and that for holes is the first's valence edge less the second's. Of the four methods, the last is the result, and the only one that the check against measurements speaks of. The substrate only sets the lattice in the plane. Strain is positive under tension, against a lattice that in an alloy is interpolated linearly between calculated ones.", "barriers_from_the_first_layer_into_the_second_eV": {"r²SCAN": {"electrons": -0.064, "holes": -0.006}, "HSE06": {"electrons": -0.061, "holes": -0.005}, "dielectric-dependent hybrid": {"electrons": -0.083, "holes": -0.045}, "that hybrid with spin–orbit coupling": {"electrons": -0.1, "holes": -0.047}}, "calculated_alignment": "between straddling and staggered, as one barrier is under 0.1 eV", "layers": [{"material": "KTa₀.₂₅Nb₀.₇₅O₃", "is_an_ordered_model_of_an_alloy": true, "strains_along_the_cell_vectors_in_the_plane_percent": [-2.78, -2.78], "principal_strains_in_the_plane_percent": [-2.78, -2.78], "strain_along_the_growth_percent": 1.13, "mean_bonds_A": {"Ta–O": 1.967, "Nb–O": 1.968}, "mean_B_O_B_angles_degrees": {"in the plane": 179.9, "across the plane": 180.0}, "electronic_permittivity_r2scan": 5.41, "share_of_exact_exchange": 0.185, "orbitals_of_the_edges_r2scan": {"valence": {"O 2p": 0.999}, "conduction": {"Ta 5d": 0.011, "Nb 4d": 0.989}}, "gap_eV": {"r²SCAN": 2.083, "HSE06": 2.975, "dielectric-dependent hybrid": 3.169, "that hybrid with spin–orbit coupling": 3.143}, "structure_before_relaxing_A": {"symbols": ["O", "O", "O", "O", "O", "O", "O", "O", "O", "O", "O", "O", "Ta", "Nb", "Nb", "Nb", "K", "K", "K", "K"], "cell": [[5.492, 0.0, 0.0], [0.0, 5.492, 0.0], [0.0, 0.0, 8.125256]], "positions": [[1.2357, 1.5103, -0.203129], [3.9817, 1.2357, 0.203129], [1.5103, 4.2563, -0.203129], [4.2563, 3.9817, 0.203129], [0.274604, 0.0, 2.031314], [2.471396, 2.746, 2.031314], [1.2357, 1.5103, 4.265757], [3.9817, 1.2357, 3.859499], [1.5103, 4.2563, 4.265757], [4.2563, 3.9817, 3.859499], [-0.274604, 0.0, 6.093942], [3.020604, 2.746, 6.093942], [0.0, 0.0, 0.0], [2.746, 2.746, 0.0], [0.0, 0.0, 4.062628], [2.746, 2.746, 4.062628], [2.746, 0.0, 2.031314], [0.0, 2.746, 2.031314], [2.746, 0.0, 6.093942], [0.0, 2.746, 6.093942]]}, "structure_after_relaxing_A": {"symbols": ["O", "O", "O", "O", "O", "O", "O", "O", "O", "O", "O", "O", "Ta", "Nb", "Nb", "Nb", "K", "K", "K", "K"], "cell": [[5.492, 0.0, 0.0], [-0.0, 5.492, 0.0], [-3e-06, 0.0, 8.079224]], "positions": [[1.372123, 1.375488, 8.079191], [4.11652, 1.372133, 3.1e-05], [1.375477, 4.119868, 8.079194], [4.119874, 4.116513, 3.3e-05], [3.3e-05, 1e-06, 2.014724], [2.745948, 2.746003, 2.022687], [1.370603, 1.373714, 4.039643], [4.118283, 1.370603, 4.039576], [1.373714, 4.121397, 4.039649], [4.121393, 4.118287, 4.039581], [5.491964, -1e-06, 6.0645], [2.746049, 2.745997, 6.056537], [0.0, 0.0, -0.0], [2.746, 2.746, -0.0], [-2e-06, 0.0, 4.039612], [2.745998, 2.746, 4.039612], [2.746, 7e-06, 2.022442], [-1.6e-05, 2.746005, 2.022451], [2.745997, -7e-06, 6.056782], [1.3e-05, 2.745995, 6.056773]]}}, {"material": "KNbO₃", "is_an_ordered_model_of_an_alloy": false, "strains_along_the_cell_vectors_in_the_plane_percent": [-2.83, -2.83], "principal_strains_in_the_plane_percent": [-2.83, -2.83], "strain_along_the_growth_percent": 1.16, "mean_bonds_A": {"Nb–O": 1.968}, "mean_B_O_B_angles_degrees": {"in the plane": 180.0, "across the plane": 180.0}, "electronic_permittivity_r2scan": 5.61, "share_of_exact_exchange": 0.178, "orbitals_of_the_edges_r2scan": {"valence": {"O 2p": 0.999}, "conduction": {"Nb 4d": 1.0}}, "gap_eV": {"r²SCAN": 2.013, "HSE06": 2.908, "dielectric-dependent hybrid": 3.041, "that hybrid with spin–orbit coupling": 2.996}, "structure_before_relaxing_A": {"symbols": ["O", "O", "O", "O", "O", "O", "O", "O", "O", "O", "O", "O", "Nb", "Nb", "Nb", "Nb", "K", "K", "K", "K"], "cell": [[5.492, 0.0, 0.0], [0.0, 5.492, 0.0], [0.0, 0.0, 8.130897]], "positions": [[1.2357, 1.5103, -0.203301], [3.9817, 1.2357, 0.203301], [1.5103, 4.2563, -0.203301], [4.2563, 3.9817, 0.203301], [0.274561, 0.0, 2.032724], [2.471439, 2.746, 2.032724], [1.2357, 1.5103, 4.26875], [3.9817, 1.2357, 3.862147], [1.5103, 4.2563, 4.26875], [4.2563, 3.9817, 3.862147], [-0.274561, 0.0, 6.098173], [3.020561, 2.746, 6.098173], [0.0, 0.0, 0.0], [2.746, 2.746, 0.0], [0.0, 0.0, 4.065448], [2.746, 2.746, 4.065448], [2.746, 0.0, 2.032724], [0.0, 2.746, 2.032724], [2.746, 0.0, 6.098173], [0.0, 2.746, 6.098173]]}, "structure_after_relaxing_A": {"symbols": ["O", "O", "O", "O", "O", "O", "O", "O", "O", "O", "O", "O", "Nb", "Nb", "Nb", "Nb", "K", "K", "K", "K"], "cell": [[5.492, 0.0, 0.0], [0.0, 5.492, 0.0], [0.0, 0.0, 8.084776]], "positions": [[1.372437, 1.373563, 8.084881], [4.118437, 1.372437, -0.000105], [1.373563, 4.119563, 8.084881], [4.119563, 4.118437, -0.000105], [-0.000127, -0.0, 2.021194], [2.746127, 2.746, 2.021194], [1.372437, 1.373563, 4.042284], [4.118437, 1.372437, 4.042493], [1.373563, 4.119563, 4.042284], [4.119563, 4.118437, 4.042493], [5.492127, 0.0, 6.063582], [2.745873, 2.746, 6.063582], [0.0, 0.0, 0.0], [2.746, 2.746, 0.0], [0.0, 0.0, 4.042388], [2.746, 2.746, 4.042388], [2.746003, 6e-06, 2.021194], [-3e-06, 2.746006, 2.021194], [2.745997, -6e-06, 6.063582], [3e-06, 2.745994, 6.063582]]}}], "superlattice": {"thicknesses_A": {"KNbO₃": 22.2, "KTa₀.₂₅Nb₀.₇₅O₃": 26.3}, "atoms_held": [1, 3, 6, 8, 11, 14, 17, 20, 23, 26, 29, 31, 34, 36, 39, 42, 45, 48, 51, 53, 56, 59, 63, 66, 70, 73, 76, 79, 82, 85, 89, 92, 95, 98, 102, 105, 108, 111, 115, 118], "structure_before_relaxing_A": {"symbols": ["O", "O", "O", "O", "O", "O", "O", "O", "O", "O", "O", "O", "O", "O", "O", "O", "O", "O", "O", "O", "O", "O", "O", "O", "O", "O", "O", "O", "O", "O", "O", "O", "O", "Nb", "Nb", "Nb", "Nb", "Nb", "Nb", "Nb", "Nb", "Nb", "Nb", "Nb", "K", "K", "K", "K", "K", "K", "K", "K", "K", "K", "K", "O", "O", "O", "O", "O", "O", "O", "O", "O", "O", "O", "O", "O", "O", "O", "O", "O", "O", "O", "O", "O", "O", "O", "O", "O", "O", "O", "O", "O", "O", "O", "O", "O", "O", "O", "O", "O", "O", "O", "Ta", "Ta", "Ta", "Nb", "Nb", "Nb", "Nb", "Nb", "Nb", "Nb", "Nb", "Nb", "Nb", "K", "K", "K", "K", "K", "K", "K", "K", "K", "K", "K", "K", "K"], "cell": [[5.492, 0.0, 0.0], [0.0, 5.492, 0.0], [-1e-05, 0.0, 48.490612]], "positions": [[1.372437, 1.373563, 0.000105], [1.372437, 1.373563, 8.084881], [1.372437, 1.373563, 16.169657], [4.118437, 1.372437, 8.084671], [4.118437, 1.372437, 16.169447], [1.373563, 4.119563, 0.000105], [1.373563, 4.119563, 8.084881], [1.373563, 4.119563, 16.169657], [4.119563, 4.118437, 8.084671], [4.119563, 4.118437, 16.169447], [5.491873, -0.0, 2.021194], [5.491873, -0.0, 10.10597], [5.491873, -0.0, 18.190746], [2.746127, 2.746, 2.021194], [2.746127, 2.746, 10.10597], [2.746127, 2.746, 18.190746], [1.372437, 1.373563, 4.042284], [1.372437, 1.373563, 12.12706], [1.372437, 1.373563, 20.211836], [4.118437, 1.372437, 4.042493], [4.118437, 1.372437, 12.127269], [4.118437, 1.372437, 20.212045], [1.373563, 4.119563, 4.042284], [1.373563, 4.119563, 12.12706], [1.373563, 4.119563, 20.211836], [4.119563, 4.118437, 4.042493], [4.119563, 4.118437, 12.127269], [4.119563, 4.118437, 20.212045], [0.000127, -0.0, 6.063582], [0.000127, -0.0, 14.148358], [2.745873, 2.746, 6.063582], [2.745873, 2.746, 14.148358], [2.745873, 2.746, 22.233134], [-0.0, -0.0, -0.0], [-0.0, -0.0, 8.084776], [-0.0, -0.0, 16.169552], [2.746, 2.746, 8.084776], [2.746, 2.746, 16.169552], [-0.0, -0.0, 4.042388], [-0.0, -0.0, 12.127164], [-0.0, -0.0, 20.21194], [2.746, 2.746, 4.042388], [2.746, 2.746, 12.127164], [2.746, 2.746, 20.21194], [2.746003, 6e-06, 2.021194], [2.746003, 6e-06, 10.10597], [2.746003, 6e-06, 18.190746], [5.491997, 2.746006, 2.021194], [5.491997, 2.746006, 10.10597], [-3e-06, 2.746006, 18.190746], [2.745997, 5.491994, 6.063582], [2.745997, 5.491994, 14.148358], [3e-06, 2.745994, 6.063582], [3e-06, 2.745994, 14.148358], [3e-06, 2.745994, 22.233134], [1.372125, 1.375488, 24.252907], [1.372122, 1.375488, 32.332131], [1.372119, 1.375488, 40.411355], [4.116519, 1.372133, 24.252971], [4.116516, 1.372133, 32.332195], [4.116513, 1.372133, 40.411419], [4.11652, 1.372133, 3.1e-05], [1.375479, 4.119868, 24.25291], [1.375476, 4.119868, 32.332134], [1.375473, 4.119868, 40.411358], [4.119873, 4.116513, 24.252973], [4.11987, 4.116513, 32.332197], [4.119867, 4.116513, 40.411421], [4.119874, 4.116513, 3.3e-05], [3.2e-05, 1e-06, 26.267664], [2.9e-05, 1e-06, 34.346888], [2.6e-05, 1e-06, 42.426112], [2.745947, 2.746003, 26.275627], [2.745944, 2.746003, 34.354851], [2.745941, 2.746003, 42.434075], [1.370602, 1.373714, 28.292583], [1.370599, 1.373714, 36.371807], [1.370596, 1.373714, 44.451031], [4.118282, 1.370603, 28.292516], [4.118279, 1.370603, 36.37174], [4.118276, 1.370603, 44.450964], [1.373713, 4.121397, 28.292589], [1.37371, 4.121397, 36.371813], [1.373707, 4.121397, 44.451037], [4.121392, 4.118287, 28.292521], [4.121389, 4.118287, 36.371745], [4.121386, 4.118287, 44.450969], [5.491966, 5.491999, 22.238216], [5.491963, 5.491999, 30.31744], [5.49196, 5.491999, 38.396664], [5.491957, 5.491999, 46.475888], [2.746048, 2.745997, 30.309477], [2.746045, 2.745997, 38.388701], [2.746042, 2.745997, 46.467925], [-1e-06, -0.0, 24.25294], [-4e-06, -0.0, 32.332164], [-7e-06, -0.0, 40.411388], [2.745999, 2.746, 24.25294], [2.745996, 2.746, 32.332164], [2.745993, 2.746, 40.411388], [2.746, 2.746, -0.0], [-3e-06, -0.0, 28.292552], [-6e-06, -0.0, 36.371776], [-9e-06, -0.0, 44.451], [2.745997, 2.746, 28.292552], [2.745994, 2.746, 36.371776], [2.745991, 2.746, 44.451], [2.745999, 7e-06, 26.275382], [2.745996, 7e-06, 34.354606], [2.745993, 7e-06, 42.43383], [5.491983, 2.746005, 26.275391], [5.49198, 2.746005, 34.354615], [5.491977, 2.746005, 42.433839], [2.745999, 5.491993, 22.230498], [2.745996, 5.491993, 30.309722], [2.745993, 5.491993, 38.388946], [2.74599, 5.491993, 46.46817], [1.2e-05, 2.745995, 30.309713], [9e-06, 2.745995, 38.388937], [6e-06, 2.745995, 46.468161]]}, "structure_after_relaxing_A": {"symbols": ["O", "O", "O", "O", "O", "O", "O", "O", "O", "O", "O", "O", "O", "O", "O", "O", "O", "O", "O", "O", "O", "O", "O", "O", "O", "O", "O", "O", "O", "O", "O", "O", "O", "Nb", "Nb", "Nb", "Nb", "Nb", "Nb", "Nb", "Nb", "Nb", "Nb", "Nb", "K", "K", "K", "K", "K", "K", "K", "K", "K", "K", "K", "O", "O", "O", "O", "O", "O", "O", "O", "O", "O", "O", "O", "O", "O", "O", "O", "O", "O", "O", "O", "O", "O", "O", "O", "O", "O", "O", "O", "O", "O", "O", "O", "O", "O", "O", "O", "O", "O", "O", "Ta", "Ta", "Ta", "Nb", "Nb", "Nb", "Nb", "Nb", "Nb", "Nb", "Nb", "Nb", "Nb", "K", "K", "K", "K", "K", "K", "K", "K", "K", "K", "K", "K", "K"], "cell": [[5.492, 0.0, 0.0], [0.0, 5.492, 0.0], [-1e-05, 0.0, 48.490612]], "positions": [[1.372524, 1.373708, 0.00068], [1.372437, 1.373563, 8.084881], [1.372564, 1.373364, 16.169651], [4.118437, 1.372437, 8.084671], [4.118637, 1.372475, 16.169574], [1.373786, 4.119126, 0.000678], [1.373563, 4.119563, 8.084881], [1.37344, 4.119446, 16.169692], [4.119563, 4.118437, 8.084671], [4.11954, 4.118557, 16.169527], [5.49202, -3.3e-05, 2.021436], [5.491873, 0.0, 10.10597], [5.492022, -5.5e-05, 18.191766], [2.746091, 2.745974, 2.022663], [2.746127, 2.746, 10.10597], [2.746124, 2.745951, 18.190564], [1.372603, 1.373394, 4.042885], [1.372437, 1.373563, 12.12706], [1.372291, 1.3729, 20.211396], [4.118647, 1.37254, 4.042978], [4.118437, 1.372437, 12.127269], [4.118952, 1.37207, 20.211458], [1.373461, 4.119447, 4.04291], [1.373563, 4.119563, 12.12706], [1.373109, 4.119775, 20.211415], [4.119509, 4.118582, 4.042959], [4.119563, 4.118437, 12.127269], [4.119797, 4.11894, 20.211448], [0.000139, 4e-06, 6.063926], [0.000127, 0.0, 14.148358], [2.745991, 2.746, 6.064046], [2.745873, 2.746, 14.148358], [2.746007, 2.745897, 22.229723], [0.000539, -5.2e-05, -0.000787], [-0.0, 0.0, 8.084776], [4.8e-05, -3.1e-05, 16.169519], [2.746, 2.746, 8.084776], [2.746042, 2.745969, 16.169342], [5.5e-05, -1e-05, 4.042491], [0.0, 0.0, 12.127164], [3.4e-05, -7.3e-05, 20.212379], [2.746051, 2.74599, 4.042938], [2.746, 2.746, 12.127164], [2.746045, 2.745927, 20.211931], [2.746121, -1.7e-05, 2.021655], [2.746003, 6e-06, 10.10597], [2.746064, -5.7e-05, 18.190336], [5.492111, 2.745982, 2.021654], [5.491997, 2.746006, 10.10597], [7.4e-05, 2.745944, 18.190354], [2.746046, 5.492021, 6.063708], [2.745997, 5.491994, 14.148358], [3.9e-05, 2.746021, 6.063706], [3e-06, 2.745994, 14.148358], [3.6e-05, 2.745895, 22.230829], [1.372461, 1.374971, 24.252405], [1.372122, 1.375488, 32.332131], [1.372565, 1.375014, 40.41144], [4.11709, 1.372454, 24.252412], [4.116516, 1.372133, 32.332195], [4.116791, 1.372592, 40.41144], [4.117549, 1.371832, 0.000657], [1.374961, 4.119384, 24.252393], [1.375476, 4.119868, 32.332134], [1.37494, 4.11924, 40.411397], [4.119604, 4.11688, 24.252397], [4.11987, 4.116513, 32.332197], [4.119207, 4.116864, 40.411495], [4.11982, 4.117467, 0.000656], [6.3e-05, -3.9e-05, 26.267755], [2.9e-05, 1e-06, 34.346888], [-0.000177, -7e-05, 42.424753], [2.746035, 2.745965, 26.27502], [2.745944, 2.746003, 34.354851], [2.745792, 2.745924, 42.434435], [1.371011, 1.373297, 28.292398], [1.370599, 1.373714, 36.371807], [1.370943, 1.37348, 44.451222], [4.118685, 1.370948, 28.29235], [4.118279, 1.370603, 36.37174], [4.118299, 1.371047, 44.451181], [1.373367, 4.120976, 28.292379], [1.37371, 4.121397, 36.371813], [1.373392, 4.120842, 44.451201], [4.121035, 4.11862, 28.292363], [4.121389, 4.118287, 36.371745], [4.120737, 4.118385, 44.451197], [5.492037, 5.491906, 22.237683], [5.491931, 5.491975, 30.317505], [5.49196, 5.491999, 38.396664], [5.491808, 5.491952, 46.471265], [2.745995, 2.745983, 30.309475], [2.746045, 2.745997, 38.388701], [2.745827, 2.745956, 46.469707], [4.1e-05, -7.4e-05, 24.253104], [-4e-06, 0.0, 32.332164], [-0.000115, -6.3e-05, 40.410571], [2.746029, 2.745926, 24.251346], [2.745996, 2.746, 32.332164], [2.745886, 2.745936, 40.41119], [2.746558, 2.745946, 0.002631], [2.2e-05, -4e-05, 28.292302], [-6e-06, 0.0, 36.371776], [-0.000163, -6.3e-05, 44.448719], [2.746024, 2.74596, 28.291947], [2.745994, 2.746, 36.371776], [2.745836, 2.745936, 44.451228], [2.746045, -4.4e-05, 26.274793], [2.745996, 7e-06, 34.354606], [2.745837, -9.5e-05, 42.433648], [5.492041, 2.745956, 26.274811], [5.49198, 2.746005, 34.354615], [5.491843, 2.745904, 42.433648], [2.74604, 5.491898, 22.230419], [2.745962, 5.491988, 30.309339], [2.745993, 5.491993, 38.388946], [2.745879, 5.49195, 46.471444], [-1.9e-05, 2.745985, 30.309337], [9e-06, 2.745995, 38.388937], [-0.000134, 2.745947, 46.471445]]}}, "run_times": ["r²SCAN relaxation of a strained layer in the DFT code, 4 runs (20 atoms): 22 to 67 s each on 16 vCPUs (AMD EPYC, Intel Xeon).", "r²SCAN bands and permittivity of a strained layer in the DFT code, 2 runs (20 atoms): 51 to 74 s each on 16 vCPUs (AMD EPYC, Intel Xeon).", "r²SCAN, HSE06, dielectric-dependent hybrid and spin–orbit levels of a strained layer in the DFT code, 2 runs (20 atoms): 76 to 87 s each on 16 vCPUs (AMD EPYC).", "r²SCAN relaxation of the superlattice (120 atoms): 174 s on 16 vCPUs (AMD EPYC)."]}